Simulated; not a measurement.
{"formula": "AuCN", "space_group": "P6mm", "property": "infrared spectrum", "method": {"name": "r²SCAN+rVV10, from the harmonic vibrations at Γ and the Born charges, with the response to a field in r²SCAN", "program": "dft", "known_error": "In our tests of r²SCAN on 200 measured infrared and Raman lines of 41 crystals, half of the frequencies were within 1.6% and nine in ten within 7%, soft ones worst, but no intensity was compared with a measurement."}, "notes": ["Only a few kinds of bond are examined in naming a mode's motion, so it may also stretch others.", "The lines are at their harmonic, transverse frequencies. Stability away from Γ wasn't calculated. Intensities are areas, averaged over directions and for a mole of the formula as it's written. A relative one has the largest as 100. Brackets give the direction of the field that is absorbed. Only the main shares of the kinetic energy are given.", "The values leave out spin–orbit coupling.", "The remaining notes are on the crystal's structure and ground state.", "With spin–orbit coupling a gap in r²SCAN+rVV10 is usually too narrow, so it needn't be nearer the real one than the gap without."], "caution": "The crystal's structure or ground state is in some doubt; see the notes after the results.", "structure": {"cell": {"a": 3.325, "c": 5.073}, "sites": [["Au", "1a", 0, 0, 0], ["C", "1a", 0, 0, 0.3804], ["N", "1a", 0, 0, 0.6082]], "relaxed_in": "r²SCAN+rVV10", "starting_structure": "a calculated one from the Materials Project"}, "values": {"infrared_active_lines": 4, "strongest_line_cm-1": 2273, "its_intensity_km_per_mol": 458, "total_intensity_km_per_mol": 539, "highest_polar_longitudinal_frequency_cm-1": 2290, "lines": [{"frequency_cm-1": 228, "symmetry": "E1 (⊥ c)", "relative_intensity": 15, "raman_active": true, "kinetic_energy": "N 79%", "motion": "shifts CN groups"}, {"frequency_cm-1": 369, "symmetry": "E1 (⊥ c)", "relative_intensity": 3, "raman_active": true, "kinetic_energy": "C 83%, N 15%", "motion": "turns CN groups"}, {"frequency_cm-1": 607, "symmetry": "A1 (∥ c)", "relative_intensity": 0, "raman_active": true, "kinetic_energy": "N 49%, C 40%", "motion": "shifts CN groups"}, {"frequency_cm-1": 2273, "symmetry": "A1 (∥ c)", "relative_intensity": 100, "raman_active": true, "kinetic_energy": "C 55%, N 45%", "motion": "stretches C–N"}]}, "ground_state": {"method": "r²SCAN+rVV10", "program": "dft", "energy_above_hull_meV_per_atom": 396, "magnetic_order": "none"}, "notes_on_the_results": {"notes": ["By symmetry, the optical modes are 2A1 + 2E1, seen in both Raman and infrared spectra.", "The Born charges, as means over directions and each element's atoms, are 0.67 for Au, 0.25 for C and −0.92 for N. A line's dipole needn't follow from the mean Born charges, since their principal values run from 0.04 to 0.98 for Au, from −0.48 to 1.72 for C and from −1.77 to −0.50 for N.", "The remaining notes are on the crystal's structure and ground state.", "At its size, the gap in r²SCAN+rVV10 is typically 20 to 40% too narrow, by our tests, and can be under half the real one."]}, "run_times": {"this_property": ["r²SCAN+rVV10 finite-difference Γ-point phonons with their ground state (3 atoms, 600 k-points): 20 s on 4 vCPUs (AMD EPYC).", "r²SCAN DFPT permittivity and Born charges with their ground state (3 atoms, 600 k-points, 2,560-point k-mesh for the density and further k-points of its own for the field's response): 19 s on 4 vCPUs (AMD EPYC).", "Together these used 2.6 vCPU-minutes."]}}